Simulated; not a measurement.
{"formula": "K4Y3ScSe8", "space_group": "R-3m", "property": "band gap", "method": {"name": "HSE06, without phonons or spin–orbit coupling, but for the values that name the coupling", "program": "dft", "known_error": "In our tests on 150 semiconductors to which it gave 1 to 4 eV, HSE06 missed the measured gap by 0.3 eV on average, and was up to about 1 eV too narrow in ionic ones."}, "notes": ["Whether the gap is direct is left open, since the calculated cell is nearly 4 copies of a smaller one, whose bands it folds together.", "The change that spin–orbit coupling makes to the gap is from HSE06 made self-consistent with it.", "In our tests on 16 gaps under 4 eV, HSE06 with the coupling was 0.2 eV narrower than measured on average, and it can be 1 eV narrower in an ionic crystal."], "structure": {"cell": {"a": 8.257, "c": 22.645}, "sites": [["K", "3a", 0, 0, 0], ["K", "9e", 0.5, 0, 0], ["Y", "9d", 0.5, 0, 0.5], ["Sc", "3b", 0, 0, 0.5], ["Se", "6c", 0, 0, 0.2365], ["Se", "18h", 0.1614, 0.8386, 0.568]], "relaxed_in": "r²SCAN+rVV10", "starting_structure": "a calculated one from the Alexandria database"}, "values": {"band_gap_eV": 2.58, "gap_type": null, "least_direct_gap_eV": null, "band_gap_with_spin_orbit_eV": 2.43}, "ground_state": {"method": "r²SCAN+rVV10", "program": "dft", "energy_above_hull_meV_per_atom": 7, "band_gap_eV": 2.04, "magnetic_order": "none"}, "run_times": {"this_property": ["HSE06 single point with band energies, 2 runs (16 atoms): 24 s (16 k-points, bands at 2 k-points) and 28 s (25 k-points, bands at 3 k-points) on 16 vCPUs (Intel Xeon).", "r²SCAN+SOC single point with band energies (16 atoms, 16 k-points, with a search for the band edges over many further k-points): 15 s on 16 vCPUs (Intel Xeon).", "HSE06+SOC single point (16 atoms, 16 k-points): 99 s on 32 vCPUs (Intel Xeon).", "r²SCAN single point, 2 runs (16 atoms): 11 s (25 k-points) and 24 s (108 k-points) on 4 vCPUs (Intel Xeon).", "r²SCAN single point with band energies (16 atoms, 25 k-points, bands at 35 k-points): 6 s on 16 vCPUs (Intel Xeon).", "r²SCAN single point with band energies (16 atoms, 25 k-points, bands at 3 k-points): 10 s on 4 vCPUs (Intel Xeon).", "Together these used 75 vCPU-minutes."]}}